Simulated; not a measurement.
{"formula": "CrRuF6", "space_group": "R-3", "property": "effective masses", "method": {"name": "r²SCAN+U without spin–orbit coupling or phonons, as the bare bands' conductivity masses, averaged over each edge's carriers at 300 K", "program": "The DFT code and BoltzTraP2 26.3.1"}, "notes": ["A carrier's mass is the harmonic mean over directions.", "The distance to the next band is the least at one k-point, among the states within 0.1 eV of the edge.", "A density-of-states mass is that of one band with both spins which would hold as many carriers.", "The moments are held in their order, which a real crystal may have lost at 300 K. Another order, even of nearly the same energy, can halve or double a heavy mass.", "These masses can depend strongly on the U, and with the same U two codes differed by a quarter in one of our tests. Real carriers in such a crystal may hop as small polarons, which are left out.", "Coordinates of k are in the reciprocal axes of the conventional cell.", "The remaining notes are on the crystal's structure and ground state.", "r²SCAN+U can choose the wrong magnetic order, or give one to a crystal that really has none."], "caution": "Some of these results are doubtful; see the notes after them.", "values": {"electron_mass_mₑ": 28, "electron_masses_by_direction_mₑ": {"in the ab plane": 24, "along c": 42}, "electron_density_of_states_mass_mₑ": 18, "effective_density_of_conduction_states_at_300_K_per_cm3": 2e+21, "conduction_bottom_at": "zone-boundary point k = (0.5, 0, 0.5)", "distance_to_the_next_conduction_band_of_its_spin_eV": 0.85, "distance_to_the_conduction_bottom_of_the_other_spin_eV": 0.97, "hole_mass_mₑ": 6.9, "hole_masses_by_direction_mₑ": {"in the ab plane": 9.6, "along c": 4.4}, "hole_density_of_states_mass_mₑ": 12, "effective_density_of_valence_states_at_300_K_per_cm3": 1.1e+21, "valence_top_at": "near k = (0.11, 0.04, 1.15)", "distance_to_the_next_valence_band_of_its_spin_eV": 0.0, "distance_to_the_valence_top_of_the_other_spin_eV": 0.45}, "structure": {"cell": {"a": 4.944, "c": 13.525}, "sites": [["Cr", "3a", 0, 0, 0], ["Ru", "3b", 0, 0, 0.5], ["F", "18f", -0.0251, 0.3148, 0.4144]], "relaxed_in": "r²SCAN+U (U = 1 eV on Cr)", "starting_structure": "a calculated one from the Open Quantum Materials Database"}, "ground_state": {"method": "r²SCAN+U", "program": "dft", "energy_above_hull_meV_per_atom": 12, "magnetic_order": "ferrimagnetic"}, "notes_on_the_results": {"notes": ["The gap of these bands, 0.80 eV, is well under HSE06's, 2.71, but HSE06 can overstate the gaps of such compounds, so either may be the nearer.", "The remaining notes are on the crystal's structure and ground state.", "The crystal has moments on Ru, which has no U, and in our tests on such compounds the gap in r²SCAN+U was typically a third of HSE06's.", "The ground state leaves out spin–orbit coupling, which is strong on Ru, and can change or remove the moments, and with them the order and any gap."], "on_the_method": {"known_error": "We have no test on magnets or on bands as narrow as its electrons' and holes', whose masses depend strongly on the functional and the U, and whose real carriers often hop as small polarons."}}, "run_times": {"this_property": ["r²SCAN+U single point with band energies, 5 runs (8 atoms, 432 k-points, spin-polarised): from 10 s (bands at 129 k-points) to 16 s (bands at 320 k-points) on 16 vCPUs (AMD EPYC), summing to 64 s.", "r²SCAN+U single point with band energies (8 atoms, 432 k-points, bands at 1 k-point, spin-polarised): 17 s on 4 vCPUs (AMD EPYC).", "BoltzTraP2, band interpolation and Boltzmann transport (8 atoms, 5 bands, 502 irreducible k-points): 12 s on 4 vCPUs (AMD EPYC).", "Together these used 19 vCPU-minutes."]}}